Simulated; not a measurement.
{"formula": "Ti2Co2Sn", "space_group": "Cmmm", "property": "magnetic ground state among collinear orders", "method": {"name": "r²SCAN", "program": "dft", "known_error": "On metals of V to Ni other than oxides and halides in our tests, it told rightly whether a magnet has a net moment or is an antiferromagnet in 82 of 96, made strong magnets' net moments 14% too large on average, and gave moments to 13 of 22 that have no magnetic order. Its competing phases and elements may have used any of our builds. Put on one zero, their energies agreed within 0.13 meV per atom in nine of ten, but about one magnetic run in fifty ended in another state."}, "notes": ["The moments are spins alone, and a site's is that within a sphere whose radius is about 0.4 of its atom's shortest bond.", "The values with spin–orbit coupling rest on a further run, with no atom moved and the spins started along c. All the others leave it out.", "r²SCAN puts the magnetic metals Cr, Fe and Co too low in energy beside many of their compounds, so one that has been made can seem unstable, most of all where that element is among its competing phases.", "Plain r²SCAN's moments in the antiferromagnetic metals that we tested were about right where the measured ones are large, but 1 to 2 μB too high where those are about 2 μB or less. Plain r²SCAN also gives moments, small or large, to many metals that have no magnetic order."], "caution": "Some of these results are doubtful; see the notes after them.", "structure": {"cell": {"a": 3.911, "b": 13.155, "c": 3.011}, "sites": [["Ti", "4i", 0, 0.1534, 0], ["Co", "4j", 0, 0.3091, 0.5], ["Sn", "2c", 0.5, 0, 0.5]], "relaxed_in": "r²SCAN", "starting_structure": "a calculated one from the Alexandria database"}, "values": {"magnetic_order": "antiferromagnetic", "kind_of_order_is_decided_in_this_method": true, "net_moment_μB_per_formula_unit": 0.0, "site_moments_μB": {"Ti": [0.17, -0.17], "Co": [0.91, -0.91]}, "with_spin_orbit": {"sizes_of_spin_moments_μB": {"Ti": 0.18, "Co": 0.9}}, "without_it_on_the_same_k_points": {"sizes_of_spin_moments_μB": {"Ti": 0.18, "Co": 0.9}}, "list_of_orders": [{"order": "the ground state's order (spins opposed in all of the Co–Co pairs at 2.49 Å, all of the Co–Ti pairs at 2.51 Å, none at 2.54 Å, none of the Ti–Ti pairs at 4.04 Å and none of the Co–Co pairs at 5.03 Å)", "energy_meV_per_magnetic_atom": -15.5}, {"order": "spins opposed in all of the Co–Co pairs at 2.49 Å and all at 5.03 Å (0.1 μB on Ti)", "energy_meV_per_magnetic_atom": -6.7}, {"order": "spins opposed in half of the Co–Co pairs at 2.49 Å and none at 5.03 Å (no moment on Ti and 0.7 μB on Co)", "energy_meV_per_magnetic_atom": -5.1}, {"order": "parallel spins (0.3 μB on Ti and 0.6 μB on Co)", "energy_meV_per_magnetic_atom": 0}]}, "ground_state": {"method": "r²SCAN", "program": "dft", "energy_above_hull_meV_per_atom": 128}, "notes_on_the_results": {"notes": ["By their coarse meshes of k-points, the list's energies can be several meV off.", "Another structure of this formula, one from Alexandria in space group P4/mbm, lies 42 meV per atom below the crystal.", "Spins are opposed in all of the Co–Co pairs at 2.50 Å and in none at 3.01 Å. The spins form (010) layers 1.6 to 5.0 Å apart, two up and two down.", "This is the lowest state found from 27 collinear starts. The list's distances and energies, per Co, are from rougher runs with fewer k-points, on the structure relaxed from parallel spins. With the two compared states relaxed and with the full k-points, this state lies 18.3 meV per Co below parallel spins. The list leaves out further states, from −2.4 up."]}}